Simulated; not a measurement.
{"formula": "Ca2MnIr3", "space_group": "R-3m", "property": "surface energy and work function", "of": {"face": "(1 0 -1 1)", "terminations": ["Ir, with Ca at 0.54 Å beneath it as cut", "Ca, with MnIr2 at 1.66 Å beneath it as cut"]}, "method": {"name": "r²SCAN on a slab", "program": "dft", "known_error": "In our r²SCAN tests on four faces of Fe and Ni, work functions were 0.25 to 1.0 eV too low, and Fe's mean surface energy matched measurement; other magnets' are untested."}, "notes": ["The slab was started in the crystal's magnetic order, and no other was tried at the face.", "The surface stress is rough: in our test on one face of a metal, it went from 0.8 to 1.9 N/m with the mesh and the thickness.", "The moments are sizes, for each element's outermost atoms, however deep those lie. Each is within a sphere whose radius is about 0.4 of its atom's shortest bond, so a change in that bond at the face changes the value by that alone.", "The cut breaks 28.8 Ca–Ir (3.06 to 3.13 Å), 12.4 Ca–Ca (3.08 to 3.33 Å), 8.2 Ca–Mn (3.18 Å), 8.2 Ir–Ir (2.72 Å) and 4.1 Mn–Ir (2.61 Å) bonds per nm², for the two new faces together.", "The slab's two sides differ, so its energy and stress are their means, and any pair of numbers is in the order of the terminations.", "The slab is bare and stoichiometric. A learned potential (PET-OMat) chose its cut and starting positions, from which r²SCAN relaxed it, with its middle held. A reconstruction may have been missed, and no other thickness was tried.", "The values leave out spin–orbit coupling.", "The remaining notes are on the crystal's structure and ground state.", "r²SCAN can give a metal moments that are too large, or that the real one lacks, and can choose the wrong order."], "caution": "The crystal's structure or ground state is in some doubt; see the notes after the results.", "values": {"mean_surface_energy_J_per_m2": 1.55, "work_function_eV": [3.09, 2.05], "mean_tensile_surface_stress_averaged_over_directions_N_per_m": 1.5, "outer_atoms_move_out_from_slab_middle_A": [{"Ir": -0.23}, {"Ca": -0.07}], "moment_within_spheres_of_topmost_atoms_μB": [{"Mn": 3.72}, {"Mn": 3.79}], "their_moment_within_spheres_in_the_crystal_μB": [{"Mn": 3.61}, {"Mn": 3.61}]}, "structure": {"cell": {"a": 5.446, "c": 12.493}, "sites": [["Ca", "6c", 0, 0, 0.3769], ["Mn", "3a", 0, 0, 0], ["Ir", "9d", 0.5, 0, 0.5]], "relaxed_in": "r²SCAN", "starting_structure": "a calculated one from the Alexandria database", "slab": {"atoms": 36, "thickness_A": 13.2, "surface_cell": {"a": 5.46, "b": 8.89, "gamma": 90.0}}}, "ground_state": {"method": "r²SCAN", "program": "dft", "energy_above_hull_meV_per_atom": 0, "magnetic_order": "antiferromagnetic"}, "notes_on_the_results": {"notes": ["Another cut of this face gives 1.52 J/m².", "The remaining notes are on the crystal's structure and ground state.", "In its magnetic order, a distortion strains the crystal by up to 0.3%, which is averaged out in the structure that is given."]}, "run_times": {"this_property": ["The learned potential PET-OMat, first guess at the structure, which DFT may not use (12 atoms): 11 s on 4 vCPUs (AMD EPYC).", "The learned potential PET-OMat, screening and relaxations of candidate slabs, 3 runs (at most 96 atoms): from 58 s (1 face) to 3.5 min (12 faces) on 16 vCPUs (AMD EPYC), summing to 5.5 min.", "r²SCAN relaxation in a fixed cell, 6 runs (spin-polarised, cell with vacuum): from 91 s (24 atoms, 49 k-points, 5 steps) to 11 min (72 atoms, 20 k-points, 8 steps) on 16 vCPUs (AMD EPYC), summing to 33 min.", "r²SCAN single point, 11 runs (spin-polarised): from 49 s (12 atoms, 990 k-points) to 7.3 min (72 atoms, 35 k-points, cell with vacuum) on 16 vCPUs (AMD EPYC), summing to 26 min.", "Together these used 17 vCPU-hours.", "These runs were for 6 cuts of its faces together."]}}